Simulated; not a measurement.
{"formula": "NaPbAlF6", "space_group": "P-31c", "property": "relaxed structure and formation energy", "method": {"name": "r²SCAN", "program": "dft", "known_error": "On oxides and halides in our tests, it missed measured formation enthalpies by 0.07 eV per atom and volumes by 1% on average. Its competing phases and elements may have used any of our builds. Put on one zero, their energies agreed within 0.13 meV per atom in nine of ten, but about one magnetic run in fifty ended in another state."}, "notes": ["A learned potential took the relaxation's first steps, and DFT finished it. No distortion of lower symmetry was looked for, except any that an order of spins or orbitals brings, so the crystal may be unstable against one.", "The values with spin–orbit coupling rest on a further run, with no atom moved. All the others leave it out. In our tests on four compounds of Pb, formation energies lay 0.12 eV per atom below measured enthalpies on average without the coupling, and 0.03 below with it.", "The hull is built from a list of measured and predicted phases of these elements, in the same method. Most of those were relaxed by a learned potential and then loosely by DFT, which in a few left the potential's cell as it was.", "Without spin–orbit coupling, which lowers free atoms of Tl, Pb, Bi and Po, the cohesive energy is too high.", "The formation energy is relative to bcc Na, fcc Pb, fcc Al and F₂ molecules.", "Our list of phases has no other structure of this formula, so none was compared.", "Without spin–orbit coupling, the gap in r²SCAN of a halide of Tl or Pb is typically about 10% too narrow.", "With spin–orbit coupling a gap in r²SCAN is usually too narrow, so it needn't be nearer the real one than the gap without."], "values": {"formation_energy_eV_per_atom": -3.255, "energy_above_hull_meV_per_atom": 20, "cohesive_energy_eV_per_atom": 4.67, "band_gap_eV": 5.72, "gap_is_direct": true, "least_direct_gap_eV": 5.72, "density_g_per_cm3": 4.82, "volume_Å3_per_atom": 14.21, "magnetic_order": "none", "formation_energy_with_spin_orbit_eV_per_atom": -3.211, "band_gap_with_spin_orbit_eV": 5.12, "least_direct_gap_with_spin_orbit_eV": 5.12, "dimensions_of_bonding": 3, "is_polar": false, "nearest_neighbours_Å": {"Al–F": 1.82, "Na–F": 2.25, "Pb–F": 2.48}, "neighbours": {"Na": "6 F at 2.25 Å", "Pb": "6 F at 2.48 Å [PbF₆ octahedron]", "Al": "6 F at 1.82 Å [AlF₆ octahedron]", "F": "1 Al at 1.82 Å, 1 Na at 2.25 Å and 1 Pb at 2.48 Å"}, "shortest_distances_of_other_pairs_Å": {"Na–Al": 3.16}, "lowest_mixture_of_other_formulas": [{"formula": "Pb3Al2F12", "space_group": "P2_1/c", "share_of_atoms": 0.63, "formation_energy_eV_per_atom": -3.201, "structure_is_from": "the Materials Project"}, {"formula": "Na3AlF6", "space_group": "P2_1/c", "share_of_atoms": 0.37, "formation_energy_eV_per_atom": -3.403, "structure_is_from": "the Materials Project"}], "energy_above_that_mixture_meV_per_atom": 20}, "structure": {"cell": {"a": 5.466, "c": 9.888}, "sites": [["Na", "2c", "1/3", "2/3", 0.25], ["Pb", "2b", 0, 0, 0], ["Al", "2d", "2/3", "1/3", 0.25], ["F", "12i", 0.0585, 0.3959, 0.6453]], "relaxed_in": "r²SCAN", "before_relaxation": {"source": "a calculated one from the Alexandria database", "space_group": "P-31c", "cell": {"a": 5.557, "c": 9.976}, "sites": [["Na", "2c", "1/3", "2/3", 0.25], ["Pb", "2b", 0, 0, 0], ["Al", "2d", "2/3", "1/3", 0.25], ["F", "12i", 0.0604, 0.3955, 0.6449]]}}, "notes_on_the_results": {"notes": ["Through its 6 F, Na shares edges with 3 Al, and corners with 6 Pb. Through its 6 F, Pb shares corners with 6 Na and 6 Al. Through its 6 F, Al shares edges with 3 Na, and corners with 6 Pb.", "No moments survive from a start with parallel spins.", "The band gap is direct, at Γ."]}, "run_times": {"relaxation_and_ground_state": ["The learned potential PET-MAD, first guess at the structure, which DFT may not use (18 atoms): 13 s on 4 vCPUs (AMD EPYC).", "r²SCAN single point, 2 runs (18 atoms): 12 s (32 k-points) and 19 s (48 k-points, spin-polarised) on 4 vCPUs (Intel Xeon).", "r²SCAN relaxation (18 atoms, 48 k-points, 7 steps): 18 s on 4 vCPUs (Intel Xeon).", "r²SCAN relaxation (18 atoms, 196 k-points, 2 steps): 6 s on 16 vCPUs (AMD EPYC).", "r²SCAN single point with band energies (18 atoms, 48 k-points, bands at 51 k-points): 5 s on 16 vCPUs (AMD EPYC).", "r²SCAN single point with band energies, 2 runs (18 atoms, 48 k-points): 10 s (bands at 15 k-points) and 19 s (bands at 21 k-points) on 4 vCPUs (Intel Xeon).", "r²SCAN+SOC single point with band energies, 2 runs (18 atoms, 32 k-points): 5 s (with a search for the band edges over many further k-points) and 9 s (bands at 8 k-points) on 16 vCPUs (AMD EPYC).", "Together these used 13 vCPU-minutes."]}}